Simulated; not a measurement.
{"formula": "Y3Os8B6", "space_group": "Fmmm", "property": "electric field gradients and quadrupole couplings", "method": {"name": "r²SCAN", "program": "dft", "known_error": "These runs use's own PAW data, which differ from the ground state's."}, "notes": ["The gradients are for atoms at rest. Vzz is the tensor's principal value of largest size. A coupling is the size of eQVzz/h, for the isotope's tabulated quadrupole moment Q (Stone, IAEA, INDC(NDS)-0833, 2021). A site's number counts its element's sites in the structure's order.", "Spin–orbit coupling is left out, which can move the gradients at and beside Os. In our tests it moved some heavy elements' by next to nothing, and Bi's in Bi₂Se₃ by over half."], "values": {"sites": {"Y1": {"Vzz_1e21_V_per_m2": 6.18, "asymmetry": 0.24}, "Y2": {"Vzz_1e21_V_per_m2": -9.11, "asymmetry": 0.27}, "Os1": {"Vzz_1e21_V_per_m2": 33.6, "asymmetry": 0.49, "Vzz_axis": "along b", "isotope": "189Os", "quadrupole_coupling_size_MHz": 698, "highest_NQR_line_MHz": 363}, "Os2": {"Vzz_1e21_V_per_m2": 24.4, "asymmetry": 0.08, "Vzz_axis": "along a", "isotope": "189Os", "quadrupole_coupling_size_MHz": 508, "highest_NQR_line_MHz": 254}, "Os3": {"Vzz_1e21_V_per_m2": 17.9, "asymmetry": 0.58, "Vzz_axis": "at 89° to its shortest bond (to B)", "isotope": "189Os", "quadrupole_coupling_size_MHz": 373, "highest_NQR_line_MHz": 196}, "B1": {"Vzz_1e21_V_per_m2": 0.28, "asymmetry": 0.48, "isotope": "11B", "quadrupole_coupling_size_MHz": 0.273, "highest_NQR_line_MHz": 0.142}, "B2": {"Vzz_1e21_V_per_m2": 0.97, "asymmetry": 0.59, "isotope": "11B", "quadrupole_coupling_size_MHz": 0.953, "highest_NQR_line_MHz": 0.504}}}, "structure": {"cell": {"a": 5.497, "b": 9.509, "c": 17.643}, "sites": [["Y", "4a", 0, 0, 0], ["Y", "8i", 0, 0, 0.179], ["Os", "8f", 0.25, 0.25, 0.25], ["Os", "8i", 0, 0, 0.4202], ["Os", "16j", 0.25, 0.25, 0.09], ["B", "8h", 0, 0.318, 0], ["B", "16m", 0, 0.1509, 0.3252]], "relaxed_in": "r²SCAN", "starting_structure": "a calculated one from the Materials Project"}, "ground_state": {"method": "r²SCAN", "program": "dft", "energy_above_hull_meV_per_atom": 60, "magnetic_order": "none"}, "notes_on_the_results": {"notes": ["By Löwdin's projections in the DFT code, Os1's d orbitals hold 6.97 electrons, and dxy + dx²−y² − (dxz + dyz)/2 − dz² is −0.30, with z along the axis of Vzz; Os2's d orbitals hold 6.92 electrons, and dxy + dx²−y² − (dxz + dyz)/2 − dz² is −0.27, with z along the axis of Vzz; Os3's d orbitals hold 6.91 electrons, and dxy + dx²−y² − (dxz + dyz)/2 − dz² is −0.32, with z along the axis of Vzz. These counts move charge from anions to cations, so they compare only between sites with like neighbours, and to about 0.03 electron. A positive imbalance makes Vzz more positive, but uneven p orbitals, which aren't counted, often outweigh it.", "At Y1, Y2, B1 and B2, a coarser mesh of k-points may change the gradient by up to a quarter, or by 0.04 × 10²¹ V/m² where it is small.", "We haven't compared a gradient at Os1, Os2 and Os3 with measurement, so the known error doesn't cover it."]}, "run_times": {"this_property": ["r²SCAN single point with electric field gradients (17 atoms, 864 k-points): 71 s on 4 vCPUs (Intel Xeon).", "r²SCAN single point with electric field gradients on a coarser k-mesh as a check (17 atoms, 384 k-points): 86 s on 4 vCPUs (Intel Xeon).", "r²SCAN single point (17 atoms, 384 k-points): 19 s on 16 vCPUs (AMD EPYC).", "Together these used 16 vCPU-minutes."]}}